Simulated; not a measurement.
{"formula": "NH4Ga(NH3)F4", "space_group": "C2/m", "property": "Seebeck coefficient against doping and temperature", "of": {"carriers": "holes"}, "method": {"name": "Boltzmann equation at a constant relaxation time, on r²SCAN's bands with spin–orbit coupling and without rVV10", "program": "The DFT code and BoltzTraP2 26.3.1", "known_error": "In our only tests with gaps over 1 eV in r²SCAN, on three oxides and TiCoSb, whose gaps reach 2.2 eV, it fell short of all 14 measured coefficients, typically by a third."}, "notes": ["BoltzTraP2 interpolated the bands from 254 k-points that symmetry leaves distinct, and misses further points near the edges by about 1 meV.", "Each mass is that of one parabolic band with as many holes and the same conductivity or Seebeck coefficient.", "While one sign of carrier conducts, the coefficient depends on how the relaxation time changes with energy, and not on its length. The second set of values has scattering in proportion to the density of states, which in doped crystals missed measurements by more, nearly always falling short, and sometimes had the wrong sign.", "Doping only moves the Fermi level in the static crystal's bands, which is crude at 10²¹ per cm³. Phonon drag and polarons are left out, and whether the crystal can be so doped or so heated isn't calculated.", "The remaining notes are on the crystal's structure and ground state.", "The gap in r²SCAN+rVV10 is typically 20 to 30% too narrow, by our tests."], "caution": "Some of these results are doubtful; see the notes after them.", "structure": {"cell": {"a": 10.139, "b": 6.488, "c": 7.386, "beta": 115.85}, "sites": [["Ga", "2a", 0, 0, 0], ["Ga", "2c", 0, 0, 0.5], ["N", "4i", 0.2115, 0, 0.0472], ["N", "4i", 0.376, 0, 0.6507], ["H", "4i", 0.2214, 0, 0.916], ["H", "4i", 0.4045, 0, 0.5351], ["H", "4i", 0.4636, 0, 0.7898], ["H", "8j", 0.1868, 0.3731, 0.3589], ["H", "8j", 0.2353, 0.3741, 0.8701], ["F", "4g", 0, 0.2862, 0], ["F", "4i", 0.0777, 0, 0.3018], ["F", "8j", 0.1355, 0.2061, 0.6455]], "relaxed_in": "r²SCAN+rVV10", "starting_structure": "a calculated one from the Materials Project"}, "values": {"net_doping_per_cm3": [1e+18, 1e+19, 1e+20, 1e+21], "seebeck_coefficient_microvolt_per_K": {"300 K": [752, 554, 355, 153], "600 K": [787, 588, 389, 186], "900 K": [806, 607, 408, 206]}, "seebeck_coefficient_with_scattering_by_density_of_states_microvolt_per_K": {"300 K": [765, 566, 369, 175], "600 K": [804, 605, 406, 203], "900 K": [818, 619, 420, 217]}, "seebeck_coefficient_by_axis_microvolt_per_K": {"best conducting": {"300 K": [756, 558, 359, 155], "600 K": [782, 584, 385, 180], "900 K": [795, 597, 398, 194]}, "second": {"300 K": [734, 536, 338, 144], "600 K": [806, 608, 410, 216], "900 K": [848, 649, 451, 254]}, "third": {"300 K": [717, 518, 322, 152], "600 K": [816, 617, 420, 228], "900 K": [838, 640, 442, 241]}}, "conductivity_over_relaxation_time_1e18_per_ohm_m_s": {"300 K": [0.007, 0.07, 0.7, 6.6], "600 K": [0.006, 0.06, 0.6, 5.7], "900 K": [0.0052, 0.052, 0.52, 4.9]}, "conductivity_over_relaxation_time_by_axis_1e18_per_ohm_m_s": {"best conducting": {"300 K": [0.017, 0.17, 1.7, 17], "600 K": [0.015, 0.15, 1.5, 14], "900 K": [0.013, 0.12, 1.2, 12]}, "second": {"300 K": [0.0035, 0.035, 0.34, 3.0], "600 K": [0.0029, 0.029, 0.29, 2.8], "900 K": [0.003, 0.03, 0.3, 3.0]}, "third": {"300 K": [0.00017, 0.0016, 0.016, 0.12], "600 K": [0.00014, 0.0014, 0.014, 0.14], "900 K": [0.00014, 0.0014, 0.014, 0.15]}}, "fermi_level_below_the_valence_band_top_eV": {"300 K": [-0.17, -0.12, -0.05, 0.02], "600 K": [-0.39, -0.27, -0.15, -0.01], "900 K": [-0.61, -0.43, -0.25, -0.06]}, "conductivity_mass_in_electron_masses": {"300 K": [4.0, 4.0, 4.0, 4.3], "600 K": [4.7, 4.7, 4.7, 5.0], "900 K": [5.4, 5.4, 5.4, 5.7]}, "seebeck_mass_in_electron_masses": {"300 K": [7.4, 7.4, 7.3, 6.3], "600 K": [4.8, 4.8, 4.8, 4.3], "900 K": [3.7, 3.7, 3.7, 3.4]}, "highest_power_factor_over_relaxation_time_1e10_W_per_m_K2_s": {"300 K": 16, "600 K": 20, "900 K": 21}, "doping_at_that_power_factor_per_cm3": {"300 K": 7e+20, "600 K": 9e+20, "900 K": 1e+21}, "seebeck_coefficient_at_that_power_factor_microvolt_per_K": {"300 K": 187, "600 K": 193, "900 K": 206}, "gap_of_these_bands_eV": 6.07}, "ground_state": {"method": "r²SCAN+rVV10", "program": "dft", "energy_above_hull_meV_per_atom": 5, "magnetic_order": "none"}, "notes_on_the_results": {"notes": ["The bands have a gap of 6.07 eV, against a gap of 6.07 eV without spin–orbit coupling.", "Within 0.3 eV of their top, the valence bands have maxima at the zone-boundary point k = (0.5, 0.5, 0) (2 valleys) and at the zone-boundary point k = (0, 0, 0.5) (one valley, 0.26 eV lower). Here k is in the reciprocal axes of the conventional cell. Valleys with a barrier of under 15 meV between them count as one.", "The values without an axis are for grains of all orientations side by side. In so low a symmetry the axes are the conductivity's principal ones, which are found anew at each doping and temperature. It can conduct under 5% as well along the third as it does at best, so the coefficient there is of little use.", "The highest power factor is sought among the dopings of 10¹⁷ to 10²¹ per cm³ that give the coefficient the carriers' own sign, and leave the Fermi level within 0.5 eV of the gap. At 900 K it is still rising at one of those limits."]}, "run_times": {"this_property": ["r²SCAN single point (28 atoms, 45 k-points): 9 s on 4 vCPUs (AMD EPYC).", "r²SCAN single point (28 atoms, 180 k-points): 9 s on 16 vCPUs (AMD EPYC).", "r²SCAN single point with band energies, 2 runs (28 atoms, 45 k-points): 6 s (bands at 27 k-points) and 9 s (bands at 106 k-points) on 16 vCPUs (AMD EPYC).", "r²SCAN single point with band energies (28 atoms, 45 k-points, bands at 15 k-points): 12 s on 4 vCPUs (AMD EPYC).", "r²SCAN+SOC single point with band energies, 3 runs (28 atoms, 45 k-points): from 13 s (bands at 26 k-points) to 45 s (bands at 213 k-points) on 16 vCPUs (AMD EPYC), summing to 75 s.", "BoltzTraP2, band interpolation and Boltzmann transport (28 atoms, 11 bands, 254 irreducible k-points): 6 s on 4 vCPUs (Intel Xeon).", "BoltzTraP2, band interpolation and search for valleys (28 atoms, 11 bands, 254 irreducible k-points): 3 s on 4 vCPUs (Intel Xeon).", "Together these used 28 vCPU-minutes."]}}